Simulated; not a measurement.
{"fragment": "N2", "formula": "N2", "face": "TiN(100)", "about": "Part of a network of reactions for the thermal atomic layer deposition of TiN on itself. The slab was cut from the crystal at rev-vdW-DF2's lattice (a = 4.230 Å), and is 6.4 Å thick, with its lowest 50% of atoms held and N and Ti outermost. In rev-vdW-DF2 it had the lowest surface energy of 6 endings with the film's own formula, of 6 low-index faces that aren't polar, each in its smallest cell. In rev-vdW-DF2's tests of this slab with Cl, CO and an adatom, a finer k-mesh than the energies' moved an energy of adsorption by up to 0.03 eV (1.4%), a wider cell (where the site was the same) by 0.010 eV (0.5%), and more held layers by 0.12 eV (6.2%), where the percentages are of those energies' mean size. Its low work function can bring the program's warning of density in the vacuum, but 7.5 Å more vacuum moved the energies of NH₃, NH₂ and Br by under 0.001 eV (0.1% of their binding). Vibrations are taken on a rigid slab, so by the reduced mass the stretch of a bond to one of its N, other than H's, can be a quarter or more too low.", "method": "Plane-wave PAW DFT. rev-vdW-DF2 made the structures and vibrations, from starts that learned potentials proposed, and r²SCAN+rVV10, optB88-vdW and RPBE are single points on those structures. optB88-vdW is close kin to rev-vdW-DF2, so their agreement shows little, and RPBE has no dispersion, so it binds large fragments too weakly. A star marks what is adsorbed. Each fragment is alone in its cell on a clean face, where a film that grows is crowded and rough. Energies are electronic, with no zero-point energy unless they say so. The slab is Ti48N48, with its lowest 48 atoms held, in a cell of 1.07 nm² by 22.5 Å, with a dipole correction. Its k-mesh is 2×2 shifted for structures and 3×3 for energies, which are extrapolated from a Gaussian smearing of 0.2 eV. Each energy had a search for lower electronic states. rev-vdW-DF2's also tested for a magnet, and the other methods have spin only where it found one. Free molecules and solids were relaxed in rev-vdW-DF2 too, in cells and meshes of their own, and each method has one cutoff for them and the slab. Atoms count as bonded within 1.22 times the sum of their covalent radii plus 0.1 Å, and hollows of different stacking aren't told apart. Wavenumbers are with the slab held still, so by the reduced mass the stretch of a bond to one of its atoms is too low, by up to about half where that atom is much the lighter.", "search": "The learned potential PET-MAD relaxed 40 starts, which were made by docking it at random sites. It then tried 16 changes to the lowest. Another learned potential relaxed 48 more starts. DFT relaxed 2 of the proposed structures.", "known_errors": ["Against 9 binding energies of H, O and small molecules on Ru, Rh and Ir, derived from measurements, the mean absolute error was 0.33 eV (29% of the mean size) in rev-vdW-DF2, 0.49 (43%) in r²SCAN+rVV10, 0.33 (29%) in optB88-vdW and 0.29 (25%) in RPBE. In rev-vdW-DF2, all of them were too strong. RPBE's error is mostly that of NH₃ and two alkanes, which it binds too weakly or not at all. In rev-vdW-DF2, 7 differences between them of over 0.2 eV (0.61 on average) were 25% off, and 100% had the right sign. So rev-vdW-DF2 missed our pass mark (0.2 eV and 25%, with differences under 50% off and 85% right in sign). Trends between faces are barely tested. No measured case had a halogen, a precursor or a large ligand, or was on Mo or a compound.", "A random 75 early fragments were searched again, about three times as hard and from another seed. In rev-vdW-DF2 that found a state over 0.1 eV lower (3% of a mean formation energy) in 6 of them, by at most 0.8 eV. The larger ones among them had had about 50 to 65 starts on PET-MAD, where later ones have 112."], "adsorption_energy_eV": {"reaction": "N2(g) → N2*", "rev-vdW-DF2": -0.47, "r²SCAN+rVV10": -0.54, "optB88-vdW": -0.52, "RPBE": -0.09, "range": "0.45 eV, 111% of their mean size (0.07 eV without RPBE)", "signs": "agree"}, "formation_energy_eV": {"reaction": "2 NH3(g) → N2* + 3 H2(g)", "rev-vdW-DF2": 1.22, "r²SCAN+rVV10": 1.45, "optB88-vdW": 1.03, "RPBE": 1.52, "range": "0.49 eV, 38% of their mean size (0.42 eV without RPBE)", "signs": "agree"}, "desorption": {"about": "Whole, by detailed balance with an ideal gas, assuming that every collision sticks with no barrier, on 15 sites a nm². It may react sooner. The adsorbate's atoms vibrate harmonically on a rigid slab, with imaginary modes and those under 50 cm⁻¹ raised to that, which understates the entropy of what is loosely bound.", "°C": [200, 300, 400], "rev-vdW-DF2_zero_point_change_on_adsorbing_eV": 0.04, "free_energy_of_adsorption_at_10_Pa_eV": {"rev-vdW-DF2": [0.59, 0.8, 1.01], "r²SCAN+rVV10": [0.52, 0.73, 0.94], "optB88-vdW": [0.54, 0.75, 0.96]}, "log10_rate_constant_per_s": {"rev-vdW-DF2": [10.4, 11.2, 11.6], "r²SCAN+rVV10": [9.7, 10.6, 11.1], "optB88-vdW": [9.9, 10.7, 11.3], "range": [0.7, 0.6, 0.5]}, "unbound_at_this_structure_or_too_weakly_bound_for_a_rate_in": ["RPBE"]}, "in_rev-vdW-DF2": {"bonded": "N to 1 Ti", "bonds_to_the_slab_Å": {"N1–Ti(s)": [2.17]}, "own_bonds_Å": {"N1–N2": 1.11}, "bader_charge_e": -0.22, "bader_charges_e": {"N1": -0.22, "N2": 0.0}, "work_function_eV": {"clean": 3.17, "with_it": 3.4}, "d_band_centre_of_the_bonded_atoms_when_clean_eV": 0.79, "largest_move_of_a_slab_atom_Å": 0.09, "wavenumbers_cm-1": "53 54 220 296 300 2142", "structure_Å": "N1 0.00 0.00 2.11; N2 0.00 0.00 3.22; Ti(s) 0.00 0.00 -0.06"}, "run_times": ["a search for a fragment's poses with the learned potential PET-MAD (98 atoms): 97 s on 16 vCPUs (AMD EPYC).", "relaxations with a learned potential, and not DFT (98 atoms): 8 s on one shared H100.", "rev-vdW-DF2 relaxation of a slab, 3 runs (96 to 98 atoms): 72 to 303 s each on 16 vCPUs (Intel Xeon).", "rev-vdW-DF2 single point on a slab, with a search for lower electronic states, 3 runs (96 to 98 atoms): 50 to 955 s each on 16 vCPUs (AMD EPYC, Intel Xeon).", "r²SCAN+rVV10 single point on a slab, with a search for lower electronic states, 2 runs (96 to 98 atoms): 108 to 131 s each on 16 vCPUs (AMD EPYC).", "optB88-vdW single point on a slab, with a search for lower electronic states, 2 runs (96 to 98 atoms): 71 to 105 s each on 16 vCPUs (Intel Xeon).", "RPBE single point on a slab, with a search for lower electronic states, 2 runs (96 to 98 atoms): 47 to 63 s each on 16 vCPUs (Intel Xeon).", "rev-vdW-DF2 force constants of an adsorbate by finite differences in the DFT code (98 atoms): 225 s on 16 vCPUs (Intel Xeon)."]}